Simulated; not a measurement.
{"formula": "Cu2ZnSnS4", "space_group": "I-4", "property": "point defect", "of": {"defect": "Sn on Zn's site"}, "method": {"name": "r²SCAN supercell at one k-point, searched from several starting structures in PBEsol, corrected for its size, and set against HSE06's band edges", "program": "VASP 6.6.1, with our DFT code for the band edges and the permittivity, and pydefect 0.10.1 for the correction", "known_error": "This sort of defect wasn't checked systematically, but donors' levels deeper than 0.1 eV were 0.4 eV from measured ones on average, and anion vacancies' 0.6 eV; formation energies were 0.5 eV off for Schottky and Frenkel pairs, nearly all in halides, and a like calculation of neutral oxygen vacancies was 0.8 eV off."}, "notes": ["Charges from +2 to 0 were calculated, in a supercell of 48 atoms whose images lie 10.1 Å apart. There, at one mean-value k-point, away from Γ, VASP relaxed eight defect structures with PBEsol, and then, with r²SCAN, the best at each charge that the defect held. A relaxation stops, often at its first step in the second functional, once it is predicted to gain under 4 meV more in the first or 8 meV in the second, and that gain is counted. One that runs out of steps may have up to 50 meV left. The size correction (after Kumagai and Oba) uses a static permittivity of 10.8 to 11.3 by axis, from our DFT code's perturbation theory with r²SCAN. That functional gives this crystal a direct gap of only 0.48 eV, so the permittivity is a rough one, from a coarse k-mesh that avoids the points of high symmetry.", "The remaining notes are on the crystal's structure and ground state.", "r²SCAN puts Cu's and Ag's filled d levels too high, so such a compound's gap is typically 0.6 to 1.1 eV too narrow, and can close."], "caution": "Some of these results are doubtful; see the notes after them.", "structure": {"cell": {"a": 5.414, "c": 10.823}, "sites": [["Cu", "2a", 0, 0, 0], ["Cu", "2c", 0, 0.5, 0.25], ["Zn", "2b", 0, 0, 0.5], ["Sn", "2d", 0, 0.5, 0.75], ["S", "8g", 0.2422, 0.2642, 0.3791]], "relaxed_in": "r²SCAN", "starting_structure": "a measured one from the Crystallography Open Database"}, "values": {"host_band_gap_eV": 1.31, "stable_charges": [2, 1, 0], "further_charges_may_be_stable": true, "transition_levels": [{"charges": "+2/+1", "above_valence_band_eV": 0.62, "below_conduction_band_eV": 0.68}, {"charges": "+1/0", "above_valence_band_eV": 0.89, "below_conduction_band_eV": 0.42}], "formation_energy_with_fermi_level_at_valence_band_top_eV": {"+2": -0.03, "+1": 0.6, "0": 1.49}, "formation_energy_with_fermi_level_in_mid_gap_eV": 1.25, "growth_for_these_energies": {"favours_the_defect": "most", "chemical_potentials_from_elements_at_0_K_eV": {"Sn": -0.14, "Zn": -1.13}, "in_equilibrium_with": ["solid SnS from the Materials Project", "solid Cu₃SnS₄ from Alexandria"]}, "unpaired_electrons": {"+2": 0, "+1": 1, "0": 0}, "capture_of_a_carrier": {"charge_before": 2, "captures": "electron", "zero_phonon_line_eV": 0.68, "relaxation_energy_eV": 0.42, "mean_phonon_energy_meV": 28, "huang_rhys_factor": 15.2, "classical_barrier_to_nonradiative_capture_eV": 0.04, "emission_peak_if_radiative_eV": null, "emission_width_at_300_K_eV": null}}, "ground_state": {"method": "r²SCAN", "program": "our DFT code", "energy_above_hull_meV_per_atom": 2, "magnetic_order": "none"}, "notes_on_the_results": {"notes": ["Aligned by the mean electrostatic potential, HSE06's valence-band top lies 0.68 eV below r²SCAN's, and its conduction-band bottom 0.13 eV above r²SCAN's, whose gap is 0.49 eV with the supercell's settings. These values leave out spin–orbit coupling, which hardly changes the ground state's gap. Unless it is said below, a deep level stays put while those edges move, so its depth changes by that edge's shift.", "At a charge of +2, it has 4 S at 2.45 Å, where Zn had 4 S at 2.34 Å. At a charge of +1, with one unpaired electron and 75% of the atoms' spin on one Sn and four S, it has 4 S at 2.60 Å, where Zn had 4 S at 2.34 Å. At a charge of 0, it has 4 S at 2.70 to 2.75 Å, where Zn had 4 S at 2.34 Å, and lies 0.3 Å off the site.", "These energies put the crystal 2 meV per atom above its competing phases of other formulas, which is within the functional's error, so it is taken as level with them, which narrows the chemical potentials' range or fixes them.", "At a charge of +2 the defect can capture an electron from the conduction-band bottom, which frees 0.68 eV. The atoms then move, by 2.2 amu^½ Å in mass-weighted distance, and give 0.42 eV to phonons, so the emission peaks at 0.26 eV. Of that relaxation, 0.06 eV is the correction for the cell's size, mostly for the ions' polarisation beyond it. The motion and its forces are only those within the cell. By the forces that set off that motion, the phonons' mean energy is 28 meV, and so the Huang–Rhys factor is 15. That makes the band 0.25 eV wide at half its height in the cold, and 0.36 eV at 300 K. The two states' parabolas cross 0.04 eV up, which is the classical barrier to capture without light. Any error in HSE06's gap passes into these energies. Stiff modes rule the phonons' mean energy, so the Huang–Rhys factor is a lower bound. By these energies so much of what the capture frees goes to phonons that it would hardly give light, so its peak and width are only for information. In our tests in GaN, this method's emission peaks were 0.15 to 0.9 eV too low.", "No run was made at a negative charge, since the search stops where PBEsol shows no level of the defect's own for more electrons, so such a state isn't ruled out.", "These further numbers aren't settled. At a charge of +1 the search for a trapped electron found one that is bound by 0.79 eV, but only 20% of it lies on its leading atom. The distortion that traps the electron costs 0.31 eV, so that its light would peak at 0.21 eV.", "With the Fermi level less than 0.01 eV above the valence-band top its energy is below zero, so it would form until it had pushed the Fermi level back.", "The level (+2/+1) lies inside r²SCAN's own valence band, and would leave the gap if it moved with that edge to HSE06's. Only the nearest neighbours are listed, so longer bonds may be left out."]}, "run_times": {"this_property": ["Our DFT code, HSE06 single point with band energies (8 atoms, 5×5×5 k-mesh, bands at 1 k-point): 61 s on 16 vCPUs (AMD EPYC).", "Our DFT code, r²SCAN single point with band energies (8 atoms, 128 k-points, bands at 4 k-points): 10 s on 4 vCPUs (AMD EPYC).", "Our DFT code, r²SCAN DFPT permittivity and Born charges with their ground state (8 atoms, 4×4×4 k-mesh): 4.4 min on 4 vCPUs (AMD EPYC).", "Our DFT code, r²SCAN DFPT Γ-point phonons with their ground state (8 atoms, 4×4×4 k-mesh): 4.3 min on 16 vCPUs (AMD EPYC).", "pydefect, finite-size charge corrections, 15 runs: 2 to 4 s each on 4 vCPUs, summing to 48 s.", "Its runs, timed or not, include those on the perfect crystal, and any on an element, but not those behind its hull of competing phases."]}}